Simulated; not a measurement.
{"formula": "KTaI6", "space_group": "F-43m", "property": "relaxed structure and formation energy", "method": {"name": "r²SCAN+rVV10", "program": "dft"}, "notes": ["The values with spin–orbit coupling rest on a further run, with no atom moved. All the others leave it out.", "The hull is built from a list of measured and predicted phases of these elements, in the same method. Most of those were relaxed by a learned potential and then loosely by DFT, which in a few left the potential's cell as it was.", "In our tests the cohesive energies of 22 transition metals missed by 0.4 eV per atom on average, and a compound carries its elements' errors in proportion.", "The formation energy is relative to bcc K, bcc Ta and solid I₂.", "With spin–orbit coupling a gap in r²SCAN+rVV10 is usually too narrow, so it needn't be nearer the real one than the gap without."], "caution": "Some of these results are doubtful; see the notes after them.", "structure": {"cell": {"a": 11.261}, "sites": [["K", "4a", 0, 0, 0], ["Ta", "4c", 0.25, 0.25, 0.25], ["I", "24g", 0.0058, 0.25, 0.25]], "relaxed_in": "r²SCAN+rVV10", "before_relaxation": {"source": "a calculated one, made by putting other elements into a structure from the Materials Project or the Crystallography Open Database and relaxing it with the learned potential PET-OMat", "space_group": "R3m", "cell": {"a": 8.276, "c": 20.205}, "sites": [["K", "3a", 0, 0, 0], ["Ta", "3a", 0, 0, 0.2314], ["I", "9b", 0.1579, 0.8421, 0.31], ["I", "9b", 0.1755, 0.8245, 0.8187]]}}, "values": {"formation_energy_eV_per_atom": -0.76, "energy_above_hull_meV_per_atom": 60, "cohesive_energy_eV_per_atom": 3.01, "band_gap_eV": 1.0, "gap_is_direct": false, "least_direct_gap_eV": 1.02, "density_g_per_cm3": 4.56, "volume_Å3_per_atom": 44.63, "magnetic_order": "none", "formation_energy_with_spin_orbit_eV_per_atom": -0.751, "band_gap_with_spin_orbit_eV": 0.8, "least_direct_gap_with_spin_orbit_eV": 0.8, "dimensions_of_bonding": 3, "is_polar": false, "nearest_neighbours_Å": {"Ta–I": 2.75, "K–I": 3.98}, "neighbours": {"K": "12 I at 3.98 Å [KI₁₂ cuboctahedron]", "Ta": "6 I at 2.75 Å [TaI₆ octahedron]", "I": "1 Ta at 2.75 Å and 2 K at 3.98 Å"}, "lowest_mixture_of_other_formulas": [{"formula": "TaI5", "space_group": "Pnma", "share_of_atoms": 0.75, "formation_energy_eV_per_atom": -0.528, "structure_is_from": "the Materials Project"}, {"formula": "KI", "space_group": "Fm-3m", "share_of_atoms": 0.25, "formation_energy_eV_per_atom": -1.693, "structure_is_from": "the Materials Project"}], "energy_above_that_mixture_meV_per_atom": 60}, "notes_on_the_results": {"notes": ["DFT reaches this structure both by itself and after a learned potential has taken the relaxation's first steps. No distortion of lower symmetry was looked for, except any that an order of spins or orbitals brings, so the crystal may be unstable against one.", "The crystal's relaxation began in space group R3m with 8 atoms in the primitive cell, and ended within 0.03 Å of the higher symmetry of space group F-43m.", "Another structure of this formula, one built by analogy with a form of CsTaI₆, in space group C2/c, lies 44 meV per atom below the crystal. That structure has a formation energy of −0.804 eV per atom and 39.2 Å³ per atom, and is listed with 16 atoms in its primitive cell. On its own mesh of k-points, that structure's gap is 1.0 eV in r²SCAN+rVV10.", "No moments survive from a start with parallel spins.", "The band gap is indirect, from Γ to X. The least direct gap lies at X.", "At its size, the gap in r²SCAN+rVV10 is typically 20 to 40% too narrow, by our tests, and can be under half the real one."], "on_the_method": {"known_error": "On compounds with a large volume per atom in our tests, it missed measured formation enthalpies by 0.06 eV per atom and volumes by 1.7% on average. Its competing phases and elements may have used any of our builds. Put on one zero, their energies agreed within 0.13 meV per atom in nine of ten, but about one magnetic run in fifty ended in another state."}}, "run_times": {"relaxation_and_ground_state": ["r²SCAN+rVV10 single point, 3 runs (8 atoms): from 10 s (16 k-points) to 19 s (3×3×3 k-mesh, spin-polarised) on 4 vCPUs (Intel Xeon), summing to 47 s.", "r²SCAN+rVV10 relaxation, 3 runs (8 atoms): from 13 s (16 k-points, 3 steps) to 29 s (3×3×3 k-mesh, 8 steps) on 4 vCPUs (Intel Xeon), summing to 62 s.", "r²SCAN+rVV10 relaxation (8 atoms, 5×5×5 k-mesh, 6 steps): 16 s on 16 vCPUs (Intel Xeon).", "r²SCAN+rVV10 single point with band energies, 3 runs (8 atoms, 3×3×3 k-mesh): from 26 s (bands at 30 k-points) to 34 s (bands at 22 k-points) on 4 vCPUs (Intel Xeon), summing to 89 s.", "r²SCAN+rVV10+SOC single point with band energies, 2 runs (8 atoms, 16 k-points): 9 s (bands at 8 k-points) and 17 s (with a search for the band edges over many further k-points) on 16 vCPUs (Intel Xeon).", "Together these used 24 vCPU-minutes."]}}